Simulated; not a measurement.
{"formula": "YScZn", "space_group": "Pnma", "property": "Bader charges", "method": {"name": "r²SCAN, with Bader's analysis of the density", "program": "our DFT code", "known_error": "In our tests on over 100 crystals, our DFT code's and VASP's mean charges of an element differed by 0.01 e in the median, and by about 0.3 e at most, in perchlorates, where our DFT code's match a calculation with all the electrons."}, "notes": ["A Bader charge is not an oxidation state: in a salt it's usually smaller, and in an alloy it also counts how the atoms share the space.", "Our own script averages the atoms' charges, and gives any maximum of the density on a bond between two like atoms of a non-metal or metalloid to those atoms.", "Electrons between the atoms, as in an electride, count as an atom's unless the density has a maximum there."], "values": {"mean_charges_e": {"Y": 1.32, "Sc": 1.1, "Zn": -2.42}, "mean_basin_volumes_Å3": {"Y": 18.7, "Sc": 16.0, "Zn": 34.4}}, "structure": {"cell": {"a": 6.311, "b": 4.969, "c": 8.819}, "sites": [["Y", "4c", 0.1797, 0.25, 0.0796], ["Sc", "4c", 0.0131, 0.25, 0.6989], ["Zn", "4c", 0.2086, 0.25, 0.4065]], "relaxed_in": "r²SCAN", "starting_structure": "a calculated one from the Open Quantum Materials Database"}, "ground_state": {"method": "r²SCAN", "program": "our DFT code", "energy_above_hull_meV_per_atom": 4, "magnetic_order": "none"}, "run_times": {"this_property": ["Our DFT code, r²SCAN single point with Bader charges (12 atoms, 300 k-points): 38 s on 4 vCPUs (AMD EPYC)."]}}